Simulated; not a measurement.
{"formula": "YCuGa5", "space_group": "P4/mmm", "property": "electric field gradients and quadrupole couplings", "method": {"name": "r²SCAN", "program": "dft", "known_error": "In our tests on 74 crystals, 83 quadrupole couplings of various elements lay typically 10% from the measured ones, and within 25% four times in five, though small ones can be far off."}, "caution": "Some of these results are doubtful; see the notes after them.", "structure": {"cell": {"a": 4.307, "c": 6.748}, "sites": [["Y", "1a", 0, 0, 0], ["Cu", "1b", 0, 0, 0.5], ["Ga", "1c", 0.5, 0.5, 0], ["Ga", "4i", 0, 0.5, 0.3044]], "relaxed_in": "r²SCAN", "starting_structure": "a calculated one from the Alexandria database"}, "values": {"sites": null}, "ground_state": {"method": "r²SCAN", "program": "dft", "energy_above_hull_meV_per_atom": 55, "magnetic_order": "none"}, "notes_on_the_results": {"notes": ["The gradients are for atoms at rest. Vzz is the tensor's principal value of largest size, in 10²¹ V/m², and η its asymmetry. C_Q is the size of eQVzz/h, for ⁶³Cu, which has spin 3/2 and Q = −220 mb (Stone, IAEA, INDC(NDS)-0833, 2021). A site's number counts its element's sites in the structure's order. None is given as a value, since a gradient at Cu didn't settle.", "The gradient at Cu didn't settle, since its Vzz of about −0.08 changes by 0.07 on a coarser mesh of k-points.", "Vzz at other sites: Y −0.68, Ga1 +6.09, Ga2 +9.77.", "At another element's site that isn't called unsure, a coarser mesh of k-points may change the gradient by up to a quarter, or by 0.04 × 10²¹ V/m² where it is small."]}, "run_times": {"this_property": ["r²SCAN single point with electric field gradients (7 atoms, 3,150 k-points): 14 s on 16 vCPUs (AMD EPYC).", "r²SCAN single point with electric field gradients (7 atoms, 1,452 k-points): 16 s on 4 vCPUs (AMD EPYC).", "Together these used 4.8 vCPU-minutes."]}}